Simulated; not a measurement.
{"formula": "AgAuSnSe4", "space_group": "Imma", "property": "electric field gradients and quadrupole couplings", "method": {"name": "r²SCAN+rVV10", "program": "dft", "known_error": "These runs use's own PAW data, which differ from the ground state's."}, "notes": ["The gradients are for atoms at rest. Vzz is the tensor's principal value of largest size. A coupling is the size of eQVzz/h, for the isotope's tabulated quadrupole moment Q (Stone, IAEA, INDC(NDS)-0833, 2021). A site's number counts its element's sites in the structure's order.", "Spin–orbit coupling is left out, which can move the gradients at and beside Au and Sn. In our tests it moved some heavy elements' by next to nothing, and Bi's in Bi₂Se₃ by over half."], "caution": "Some of these results are doubtful; see the notes after them.", "structure": {"cell": {"a": 8.148, "b": 8.134, "c": 10.379}, "sites": [["Ag", "4e", 0, 0.25, 0.6116], ["Au", "4a", 0, 0, 0], ["Sn", "4c", 0.25, 0.25, 0.25], ["Se", "8h", 0, 0.019, 0.2462], ["Se", "8i", 0.22, 0.25, -0.0027]], "relaxed_in": "r²SCAN+rVV10", "starting_structure": "a calculated one from the Alexandria database"}, "values": {"sites": {"Ag": {"Vzz_1e21_V_per_m2": -4.81, "asymmetry": 0.05}, "Au": {"Vzz_1e21_V_per_m2": 6.47, "asymmetry": 0.36, "Vzz_axis": "along c (towards a neighbouring Se)", "isotope": "197Au", "quadrupole_coupling_size_MHz": 85.6, "highest_NQR_line_MHz": 43.7}, "Sn": {"Vzz_1e21_V_per_m2": -11.2, "asymmetry": 0.23}, "Se1": {"Vzz_1e21_V_per_m2": 13.0, "asymmetry": 0.46}, "Se2": {"Vzz_1e21_V_per_m2": -11.2, "asymmetry": 0.05}}}, "ground_state": {"method": "r²SCAN+rVV10", "program": "dft", "energy_above_hull_meV_per_atom": 88, "magnetic_order": "none"}, "notes_on_the_results": {"notes": ["By Löwdin's projections in the DFT code, Au's d orbitals hold 9.49 electrons, and dxy + dx²−y² − (dxz + dyz)/2 − dz² is +0.19, with z along the axis of Vzz. These counts move charge from anions to cations, so they compare only between sites with like neighbours, and to about 0.03 electron. A positive imbalance makes Vzz more positive, but uneven p orbitals, which aren't counted, often outweigh it.", "The gradient at Au is less sure than the known error says. Those of linear gold(I) were 11 to 38% too small, and those of square-planar gold(III) up to 1.9 mm/s off, most of all where the measured one is near zero.", "At Ag, Sn, Se1 and Se2, a coarser mesh of k-points may change the gradient by up to a quarter, or by 0.04 × 10²¹ V/m² where it is small."]}, "run_times": {"this_property": ["r²SCAN+rVV10 single point with electric field gradients (14 atoms, 8×8×8 k-mesh): 2.4 min on 4 vCPUs (Intel Xeon).", "r²SCAN+rVV10 single point with electric field gradients on a coarser k-mesh as a check (14 atoms, 288 k-points): 71 s on 4 vCPUs (Intel Xeon).", "r²SCAN+rVV10 single point (14 atoms, 288 k-points): 22 s on 16 vCPUs (Intel Xeon).", "Together these used 20 vCPU-minutes."]}}